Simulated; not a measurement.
{"formula": "C9H10ClN3O", "space_group": "P-1", "property": "electric field gradients and quadrupole couplings", "method": {"name": "r²SCAN+rVV10", "program": "dft", "known_error": "In our tests on 74 crystals, 83 quadrupole couplings of various elements lay typically 10% from the measured ones, and within 25% four times in five, though small ones can be far off."}, "notes": ["The gradients are for atoms at rest. Vzz is the tensor's principal value of largest size. A coupling is the size of eQVzz/h, for the isotope's tabulated quadrupole moment Q (Stone, IAEA, INDC(NDS)-0833, 2021). A site's number counts its element's sites in the structure's order.", "Our tests had no ²H, and no ¹⁴N in a molecule. Where water or a CH₃, NH₃ or NH₄ group turns, a measured coupling is an average, and can be far smaller.", "The remaining notes are on the crystal's structure and ground state.", "In a crystal of molecules, the gap in r²SCAN+rVV10 was typically 35 to 45% narrower than by G₀W₀ in our tests."], "caution": "Some of these results are doubtful; see the notes after them.", "structure": {"cell": {"a": 5.893, "b": 7.185, "c": 10.733, "alpha": 83.54, "beta": 80.18, "gamma": 77.64}, "sites": [["C", "2i", 0.0331, 0.2817, 0.3848], ["C", "2i", 0.0577, 0.2074, 0.0364], ["C", "2i", 0.1594, 0.0114, 0.2388], ["C", "2i", 0.1264, 0.3119, 0.9253], ["C", "2i", 0.1773, 0.6765, 0.5082], ["C", "2i", 0.2184, 0.1342, 0.1195], ["C", "2i", 0.2195, 0.9289, 0.6155], ["C", "2i", 0.3567, 0.3396, 0.9033], ["C", "2i", 0.4421, 0.1736, 0.0868], ["H", "2i", 0.0346, 0.4005, 0.3115], ["H", "2i", 0.0053, 0.371, 0.859], ["H", "2i", 0.0815, 0.8959, 0.2177], ["H", "2i", 0.1207, 0.8159, 0.9437], ["H", "2i", 0.1213, 0.7142, 0.4151], ["H", "2i", 0.2019, 0.2506, 0.4201], ["H", "2i", 0.2638, 0.5259, 0.5136], ["H", "2i", 0.3225, 0.9484, 0.2768], ["H", "2i", 0.4623, 0.8361, 0.4631], ["H", "2i", 0.428, 0.8827, 0.8505], ["O", "2i", 0.2963, 0.0642, 0.6433], ["N", "2i", 0.007, 0.8856, 0.6656], ["N", "2i", 0.3329, 0.7979, 0.5313], ["N", "2i", 0.4875, 0.7252, 0.0199], ["Cl", "2i", 0.4491, 0.4714, 0.7641]], "relaxed_in": "r²SCAN+rVV10", "starting_structure": "a measured one from the Crystallography Open Database"}, "values": {"sites": {"C1": {"Vzz_1e21_V_per_m2": 2.76, "asymmetry": 0.37}, "C2": {"Vzz_1e21_V_per_m2": 3.73, "asymmetry": 0.04}, "C3": {"Vzz_1e21_V_per_m2": 2.88, "asymmetry": 0.52}, "C4": {"Vzz_1e21_V_per_m2": 2.51, "asymmetry": 0.33}, "C5": {"Vzz_1e21_V_per_m2": 2.73, "asymmetry": 0.42}, "C6": {"Vzz_1e21_V_per_m2": 2.63, "asymmetry": 0.34}, "C7": {"Vzz_1e21_V_per_m2": 2.56, "asymmetry": 0.39}, "C8": {"Vzz_1e21_V_per_m2": -2.88, "asymmetry": 0.54}, "C9": {"Vzz_1e21_V_per_m2": 2.77, "asymmetry": 0.75}, "H1": {"Vzz_1e21_V_per_m2": 2.69, "asymmetry": 0.06, "isotope": "2H", "quadrupole_coupling_size_MHz": 0.186, "highest_NQR_line_MHz": 0.142}, "H2": {"Vzz_1e21_V_per_m2": 2.9, "asymmetry": 0.06, "isotope": "2H", "quadrupole_coupling_size_MHz": 0.2, "highest_NQR_line_MHz": 0.153}, "H3": {"Vzz_1e21_V_per_m2": 2.69, "asymmetry": 0.03, "isotope": "2H", "quadrupole_coupling_size_MHz": 0.186, "highest_NQR_line_MHz": 0.141}, "H4": {"Vzz_1e21_V_per_m2": 2.89, "asymmetry": 0.03, "isotope": "2H", "quadrupole_coupling_size_MHz": 0.2, "highest_NQR_line_MHz": 0.151}, "H5": {"Vzz_1e21_V_per_m2": 2.68, "asymmetry": 0.05, "isotope": "2H", "quadrupole_coupling_size_MHz": 0.185, "highest_NQR_line_MHz": 0.141}, "H6": {"Vzz_1e21_V_per_m2": 2.65, "asymmetry": 0.06, "isotope": "2H", "quadrupole_coupling_size_MHz": 0.183, "highest_NQR_line_MHz": 0.14}, "H7": {"Vzz_1e21_V_per_m2": 2.71, "asymmetry": 0.05, "isotope": "2H", "quadrupole_coupling_size_MHz": 0.187, "highest_NQR_line_MHz": 0.142}, "H8": {"Vzz_1e21_V_per_m2": 2.58, "asymmetry": 0.06, "isotope": "2H", "quadrupole_coupling_size_MHz": 0.178, "highest_NQR_line_MHz": 0.136}, "H9": {"Vzz_1e21_V_per_m2": 3.0, "asymmetry": 0.19, "isotope": "2H", "quadrupole_coupling_size_MHz": 0.208, "highest_NQR_line_MHz": 0.166}, "H10": {"Vzz_1e21_V_per_m2": 2.71, "asymmetry": 0.1, "isotope": "2H", "quadrupole_coupling_size_MHz": 0.187, "highest_NQR_line_MHz": 0.145}, "O": {"Vzz_1e21_V_per_m2": -11.9, "asymmetry": 0.9, "isotope": "17O", "quadrupole_coupling_size_MHz": 7.35, "highest_NQR_line_MHz": 1.98}, "N1": {"Vzz_1e21_V_per_m2": -10.4, "asymmetry": 0.05, "isotope": "14N", "quadrupole_coupling_size_MHz": 5.15, "highest_NQR_line_MHz": 3.93}, "N2": {"Vzz_1e21_V_per_m2": -9.16, "asymmetry": 0.3, "isotope": "14N", "quadrupole_coupling_size_MHz": 4.53, "highest_NQR_line_MHz": 3.73}, "N3": {"Vzz_1e21_V_per_m2": -9.39, "asymmetry": 0.17, "isotope": "14N", "quadrupole_coupling_size_MHz": 4.64, "highest_NQR_line_MHz": 3.67}, "Cl": {"Vzz_1e21_V_per_m2": 33.6, "asymmetry": 0.15, "Vzz_axis": "towards a neighbouring C", "isotope": "35Cl", "quadrupole_coupling_size_MHz": 66.4, "highest_NQR_line_MHz": 33.3}}}, "ground_state": {"method": "r²SCAN+rVV10", "program": "dft", "energy_above_hull_meV_per_atom": 235, "magnetic_order": "none"}, "notes_on_the_results": {"notes": ["By Löwdin's projections, Cl's p orbital along the axis of Vzz holds 1.29 electrons, and the two across it 1.93 each on average. These counts move charge from anions to cations, so they compare only between sites with like neighbours, and to about 0.03 electron. In our tests such counts followed large changes of a gradient, but not always those of about 10%.", "Where the asymmetry is near 1, Vzz's sign and axis say little.", "The remaining notes are on the crystal's structure and ground state.", "Its volume ends 8% smaller than in the measured structure from which it began. The calculation leaves out thermal and zero-point expansion."]}, "run_times": {"this_property": ["r²SCAN+rVV10 single point with electric field gradients (48 atoms, 108 k-points): 19 s on 16 vCPUs (AMD EPYC).", "r²SCAN+rVV10 single point (48 atoms, 108 k-points): 32 s on 16 vCPUs (AMD EPYC).", "Together these used 14 vCPU-minutes."]}}